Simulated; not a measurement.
{"formula": "AgCu2PSe4", "space_group": "I-42m", "property": "point defect", "of": {"defect": "Br on Se's site"}, "method": {"name": "DD-RSH-CAM supercell at one k-point, with the atoms held where r²SCAN left them after a search in PBEsol, and corrected for its size", "program": "VASP 6.6.1, with our DFT code for the band gap and the permittivities, and pydefect 0.10.1 for the correction", "known_error": "Seventeen donors' levels were 0.19 eV from measured ones on average, but the six deeper than 0.1 eV were 0.4 off and the worst 1.7."}, "notes": ["Those differ slightly, which adds to the error of any difference between the runs, and can by itself fail a check.", "Only the nearest neighbours are listed, so longer bonds may be left out.", "The remaining notes are on the crystal's structure and ground state.", "r²SCAN puts Cu's and Ag's filled d levels too high, so such a compound's gap is typically 0.6 to 1.1 eV too narrow, and can close."], "caution": "Some of these results are doubtful; see the notes after them.", "values": {"host_band_gap_eV": 1.57, "stable_charges": [0, -1], "further_charges_may_be_stable": true, "transition_levels": [{"charges": "0/-1", "above_valence_band_eV": 0.77, "below_conduction_band_eV": 0.79}]}, "structure": {"cell": {"a": 5.788, "c": 10.389}, "sites": [["Ag", "2a", 0, 0, 0], ["Cu", "4d", 0, 0.5, 0.25], ["P", "2b", 0, 0, 0.5], ["Se", "8i", 0.2214, 0.2214, 0.3693]], "relaxed_in": "r²SCAN", "starting_structure": "a calculated one from the Alexandria database"}, "ground_state": {"method": "r²SCAN", "program": "our DFT code", "energy_above_hull_meV_per_atom": 0, "magnetic_order": "none"}, "notes_on_the_results": {"notes": ["Charges from +1 to −1 were calculated, in a supercell of 48 atoms whose images lie 10.5 Å apart. There, at one mean-value k-point, away from Γ, VASP relaxed ten defect structures with PBEsol, and then, with r²SCAN, the best at each charge that the defect held. A relaxation stops, often at its first step in the second functional, once it is predicted to gain under 4 meV more in the first or 8 meV in the second, and that gain is counted. One that runs out of steps may have up to 50 meV left. The size correction (after Kumagai and Oba) uses a static permittivity of 12.1 to 12.3 by axis, from our DFT code's perturbation theory with r²SCAN. That functional gives this crystal a direct gap of only 0.53 eV, so the permittivity is a rough one, from a coarse k-mesh that avoids the points of high symmetry.", "VASP then ran DD-RSH-CAM on three of the defect's structures and on the perfect cell, with the atoms held. Those are the states that were stable in r²SCAN or might become so, and the hybrid hasn't tested any other charge. The valence-band top is the perfect cell's highest level, moved by r²SCAN's step from its k-point to the true top, and the gap of 1.6 eV is DD-RSH-CAM's by our DFT code. DD-RSH-CAM's share of exact exchange falls from 100% at short range to 9% at long range, which is the inverse of the crystal's electronic permittivity, and is half way between at 0.4 Å. In our tests DD-RSH-CAM gives Cu₂O its measured gap, but makes those of CuCl, CuBr and CuI 0.5 to 0.8 eV too wide.", "A charge of +1 isn't counted, since its last carriers may belong to the host, and stay near the defect only in so small a cell. But it may be a real state of the defect.", "As the Fermi level rises through the gap, the defect's charge seems to go from +1 to 0, then −1. (+1/0) isn't settled, and came out 0.58 eV above the valence-band top and 0.99 eV below the conduction-band bottom. (0/−1) lies 0.77 eV above the valence-band top and 0.79 eV below the conduction-band bottom.", "Counting from the valence-band top, the study from r²SCAN's energies, in HSE06's gap of 1.3 eV, has (0/−1) at 0.69 eV. That puts (0/−1) 0.56 eV below HSE06's conduction-band bottom.", "At a charge of +1, it has 2 Cu at 2.54 Å, 1 P at 2.75 Å and 1 Ag at 2.80 Å, where Se had 1 P at 2.26 Å, 2 Cu at 2.40 Å and 1 Ag at 2.65 Å. At a charge of 0, with one unpaired electron and 69% of the atoms' spin on one P, one Br and three Se, it has 2 Cu at 2.49 Å, 1 Ag at 2.72 Å and 1 P at 2.98 Å, where Se had 1 P at 2.26 Å, 2 Cu at 2.40 Å and 1 Ag at 2.65 Å, and lies 0.5 Å off the site. At a charge of −1, it has 2 Cu at 2.46 Å and 1 Ag at 2.65 Å, where Se had 1 P at 2.26 Å, 2 Cu at 2.40 Å and 1 Ag at 2.65 Å (of which 1 P is now 3.77 Å away), and one P atom has moved 1.4 Å away from the defect's site.", "At a charge of +1, DD-RSH-CAM leaves a force of 0.7 eV/Å, net of any in the perfect cell, on an atom, so that state might gain up to some tenths of an eV by relaxing."]}, "run_times": {"this_property": ["Our DFT code, r²SCAN DFPT permittivity and Born charges with their ground state (8 atoms, 245 k-points, further k-points of its own for the field's response): 48 s on 16 vCPUs (AMD EPYC).", "Our DFT code, RPA@r²SCAN dielectric matrix at one q-point with its ground state (8 atoms, 4 k-points, 726 empty bands, 150 eV screening cutoff): 12 s on 16 vCPUs (AMD EPYC).", "Our DFT code, DD-RSH-CAM single point (8 atoms, 5×5×5 k-mesh): 64 s on 16 vCPUs (AMD EPYC).", "Our DFT code, DD-RSH-CAM's screened stand-in single point with band energies (8 atoms, 5×5×5 k-mesh, bands at 4 k-points): 1.8 min on 16 vCPUs (AMD EPYC).", "Our DFT code, r²SCAN single point (8 atoms, 75 k-points): 7 s on 4 vCPUs (AMD EPYC).", "Our DFT code, HSE06 single point with band energies (8 atoms, 5×5×5 k-mesh, bands at 4 k-points): 80 s on 16 vCPUs (AMD EPYC).", "Our DFT code, r²SCAN single point with band energies (8 atoms, 5×5×5 k-mesh, bands at 4 k-points): 10 s on 4 vCPUs (AMD EPYC).", "Our DFT code, r²SCAN DFPT permittivity and Born charges with their ground state (8 atoms, 75 k-points): 11 min on 4 vCPUs (AMD EPYC).", "Our DFT code, r²SCAN DFPT Γ-point phonons with their ground state (8 atoms, 75 k-points): 11 min on 16 vCPUs (AMD EPYC).", "pydefect, finite-size charge corrections, 11 runs: 2 to 3 s each on 4 vCPUs, summing to 26 s.", "Its runs, timed or not, include those on the perfect crystal, and the semilocal search for the defect's structures."]}}